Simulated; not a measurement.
{"formula": "Cr2(SO4)3", "space_group": "R-3", "property": "relaxed structure and ground state", "method": {"name": "LDA", "program": "dft", "in_general": "The crystal is relaxed with density functional theory in a plane-wave PAW code, using LDA, the local density approximation, with spin. DFT starts from a learned potential's guess (PET-MAD or PET-OMat) where that lies near the starting structure, and from the starting structure too where the guess goes far. A few collinear magnetic orders are tried wherever a moment survives, and the relaxation keeps the starting symmetry unless such an order lowers it. All this is at 0 K, for perfectly ordered crystals, without zero-point energy, spin–orbit coupling, a Hubbard U or long-range dispersion forces.", "caveats": ["Its PAW files were made for PBE, and in tests two programs' LDA formation energies typically differed by 0.01 eV per atom, and by 0.02 in oxides."]}, "values": {"volume_Å3_per_atom": 11.88, "density_g_per_cm3": 3.23, "formation_energy_eV_per_atom": -1.8, "band_gap_eV": 1.72, "least_direct_gap_eV": 1.74, "magnetic_order": "antiferromagnetic", "net_spin_moment_μB_per_formula_unit": 0.0, "largest_atomic_spin_moment_μB": 2.28}, "structure": {"cell": {"a": 8.021, "c": 21.743}, "sites": [["Cr", "6c", 0, 0, 0.1434], ["Cr", "6c", 0, 0, 0.3491], ["S", "18f", 0.0027, 0.2901, 0.7491], ["O", "18f", 0.0057, 0.8031, 0.1919], ["O", "18f", 0.0384, 0.2057, 0.0886], ["O", "18f", 0.0878, 0.226, 0.7006], ["O", "18f", 0.0892, 0.2284, 0.4003]], "relaxed_in": "LDA", "starting_structure": "a measured one from the Crystallography Open Database", "before_relaxation": {"space_group": "R-3", "cell": {"a": 8.124, "c": 21.944}, "sites": [["Cr", "6c", 0, 0, 0.1439], ["Cr", "6c", 0, 0, 0.3492], ["S", "18f", 0.0023, 0.2908, 0.7493], ["O", "18f", 0.0073, 0.8036, 0.1927], ["O", "18f", 0.0349, 0.2049, 0.0891], ["O", "18f", 0.0824, 0.2252, 0.7009], ["O", "18f", 0.0849, 0.2271, 0.4008]]}}, "measured": ["Measured at an unlisted temperature: a = 8.124 Å and c = 21.944 Å (Zeitschrift für Kristallographie 204, 57, 1993; COD 9011500). The relaxed volume is 3.4% smaller. In the measured cell, the relaxed fractional coordinates put every atom within 0.05 Å of its measured place."], "notes_on_the_results": {"notes": ["Relaxed Cr₂(SO₄)₃: space group R-3, 34 atoms in the primitive cell, 11.88 Å³ per atom, 3.23 g/cm³", "Neighbours: Cr1 and Cr2 have 6 O at 1.92 to 1.95 Å [CrO₆ octahedron, angles 84 to 98°]. S has 4 O (3 at 1.47 and 1 at 1.48 Å). O1, O2, O3 and O4 have 1 S at 1.47 to 1.48 Å and 1 Cr at 1.92 to 1.95 Å (S–O–Cr 135 to 152°).", "Formation energy: −1.800 eV per atom, from bcc Cr (space group Im-3m), orthorhombic S₈ (space group Fddd) and O₂ molecules.", "Magnetism: antiferromagnetic, with no net moment. Spins are opposed in all of the Cr1–Cr2 pairs at 4.47 Å and in all of the Cr2–Cr2 pairs at 4.68 Å. The spins form alternating (012) layers, 2.4 to 3.4 Å apart. The moments within atomic spheres, whose radii are about 0.4 of each atom's shortest bond and so grow with it, are Cr1 ±2.25, Cr2 ±2.28 μB.", "This is the lowest state found from 19 collinear starts. On the structure relaxed from parallel spins, rougher runs with fewer k-points give the states these energies in meV per Cr, by the share of pairs that are opposed: this order (all of Cr1–Cr2 at 4.48 Å, all of Cr2–Cr2 at 4.68 Å and all of Cr1–Cr1 at 4.74 Å), −11.5; all of Cr1–Cr2 at 4.48 Å, all of Cr2–Cr2 at 4.68 Å and none of Cr1–Cr1 at 4.74 Å, −8.1; all of Cr1–Cr2 at 4.48 Å, 2/3 of Cr2–Cr2 at 4.68 Å and 2/3 of Cr1–Cr1 at 4.74 Å, −8.0; parallel, 0. With each relaxed and with the full k-points, this state lies 12.0 meV per Cr below parallel spins. The list leaves out further states, from −6.1 up.", "Band gap (LDA): 1.72 eV, indirect, from the zone-boundary point k = (0.5, 0, 0.5) to the zone-boundary point k = (0, 0.5, 1). The least direct gap is 1.74 eV, at a point near k = (0.28, −0.28, 0.4). Here k is in the reciprocal axes of the conventional cell."]}, "run_times": {"this_calculation": ["The learned potential PET-OMat, first guess at the structure, which DFT may not use (34 atoms): 10 s on 4 vCPUs (AMD EPYC).", "LDA single point, 9 runs (34 atoms): from 5 s (16 k-points, light settings) to 19 s (3×3×3 k-mesh, spin-polarised) on 4 vCPUs (AMD EPYC), summing to 72 s.", "LDA single point, 14 runs (spin-polarised): from 6 s (68 atoms, 16 k-points, light settings) to 62 s (34 atoms, 100 k-points) on 16 vCPUs, summing to 3.3 min.", "LDA relaxation, 2 runs (34 atoms, 3×3×3 k-mesh, spin-polarised): 30 s (7 steps) and 36 s (6 steps) on 16 vCPUs (Intel Xeon).", "LDA single point with band energies, 3 runs (34 atoms, 100 k-points, spin-polarised): from 18 s (bands at 15 k-points) to 42 s (bands at 60 k-points) on 16 vCPUs (AMD EPYC), summing to 92 s.", "Together these used 1.7 vCPU-hours."]}}